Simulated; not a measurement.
{"formula": "SrTe2F10", "space_group": "C2/c", "property": "point defect", "of": {"defect": "La on Sr's site"}, "method": {"name": "r²SCAN+rVV10 supercell at one k-point, searched from several starting structures in PBEsol, corrected for its size, and set against HSE06's band edges", "program": "VASP 6.6.1, with our DFT code for the band edges and the permittivity, and pydefect 0.10.1 for the correction"}, "notes": ["Charges from +1 to −1 were calculated, in a supercell of 78 atoms whose images lie 9.8 Å apart. There, at one mean-value k-point, away from Γ, VASP relaxed twelve defect structures with PBEsol, and then, with r²SCAN+rVV10, the best at each charge that the defect held. A relaxation stops, often at its first step in the second functional, once it is predicted to gain under 4 meV more in the first or 8 meV in the second, and that gain is counted. One that runs out of steps may have up to 50 meV left. The size correction (after Kumagai and Oba) uses a static permittivity of 7.6 to 13.2 by axis.", "Where La has a partly filled d or f shell, its levels are less sure, since r²SCAN misplaces such a shell.", "This La has its usual valence at a charge of +1, so at −1 the last electrons may be trapped on the host's atoms beside it. Only the nearest neighbours are listed, so longer bonds may be left out. HSE06 often makes so wide a gap too narrow, by a few tenths of an eV or, in the widest, by over 2 eV, so levels may lie further from one edge or both than is given, and one just inside the true gap may be missed. The edges' error also passes into the formation energies of charged states, and of those with a shallow or localised carrier.", "The remaining notes are on the crystal's structure and ground state.", "The gap of a halide in r²SCAN+rVV10 is typically 25 to 35% too narrow, by our tests."], "structure": {"cell": {"a": 16.938, "b": 4.642, "c": 9.758, "beta": 110.91}, "sites": [["Sr", "4e", 0, 0.0509, 0.25], ["Te", "8f", 0.1578, 0.4648, 0.5598], ["F", "8f", 0.0587, 0.251, 0.5502], ["F", "8f", 0.0692, 0.4181, 0.8636], ["F", "8f", 0.1055, 0.2657, 0.1567], ["F", "8f", 0.1653, 0.1006, 0.4532], ["F", "8f", 0.2019, 0.2629, 0.7459]], "relaxed_in": "r²SCAN+rVV10", "starting_structure": "a calculated one from the Open Quantum Materials Database"}, "values": {"host_band_gap_eV": 6.56, "stable_charges": [1, -1], "transition_levels": [{"charges": "+1/-1", "above_valence_band_eV": 4.5, "below_conduction_band_eV": 2.06}], "formation_energy_with_fermi_level_at_valence_band_top_eV": {"+1": -2.54, "0": 2.1, "-1": 6.45}, "formation_energy_with_fermi_level_in_mid_gap_eV": 0.74, "growth_for_these_energies": {"favours_the_defect": "most", "chemical_potentials_from_elements_at_0_K_eV": {"La": -9.72, "Sr": -7.65}, "in_equilibrium_with": ["elemental Te", "solid TeF₄ from the Materials Project", "solid LaF₃ from the Materials Project"]}, "capture_of_a_carrier": {"charge_before": -1, "captures": "hole", "zero_phonon_line_eV": 4.35, "relaxation_energy_eV": 1.33, "mean_phonon_energy_meV": 42, "huang_rhys_factor": 31.6, "classical_barrier_to_nonradiative_capture_eV": 1.71, "emission_peak_if_radiative_eV": 3.02, "emission_width_at_300_K_eV": 0.68}}, "ground_state": {"method": "r²SCAN+rVV10", "program": "our DFT code", "energy_above_hull_meV_per_atom": 0, "magnetic_order": "none"}, "notes_on_the_results": {"notes": ["Aligned by the mean electrostatic potential, HSE06's valence-band top lies 0.64 eV below r²SCAN+rVV10's, and its conduction-band bottom 0.41 eV above r²SCAN+rVV10's, whose gap is 5.51 eV with the supercell's settings. These values leave out spin–orbit coupling, which narrows the ground state's gap by 0.10 eV. Unless it is said below, a deep level stays put while those edges move, so its depth changes by that edge's shift.", "The level (+1/−1) takes more than one electron at once (negative U), and there the charge 0 lies 0.14 eV higher.", "At a charge of +1, it has 12 F at 2.38 to 2.86 Å, where Sr had 12 F at 2.49 to 2.89 Å. At a charge of −1, it has 9 F at 2.18 to 2.92 Å, where Sr had 12 F at 2.49 to 2.89 Å (of which 3 F are now 3.06 to 3.14 Å away), and lies 0.3 Å off the site, and 2 F atoms have moved 0.9 to 1.1 Å off their sites.", "At a charge of −1 the defect can capture a hole from the valence-band top, which frees 4.35 eV. The atoms then move, by 5.6 amu^½ Å in mass-weighted distance, and give 1.33 eV to phonons, so the emission peaks at 3.02 eV. Of that relaxation, 0.42 eV is the correction for the cell's size, mostly for the ions' polarisation beyond it. The motion and its forces are only those within the cell. By the forces that set off that motion, the phonons' mean energy is 42 meV, and so the Huang–Rhys factor is 32. That makes the band 0.56 eV wide at half its height in the cold, and 0.68 eV at 300 K. The two states' parabolas cross 1.7 eV up, which is the classical barrier to capture without light. Any error in HSE06's gap passes into these energies. This capture is at the level (0/−1), 4.35 eV above the valence-band top and 2.20 eV below the conduction-band bottom. That isn't among the levels above, since the state at a charge of 0 misses being stable by 0.14 eV where it comes nearest. In that state, with one unpaired electron and 68% of the atoms' spin on one Te, it has 10 F at 2.28 to 2.93 Å, where Sr had 12 F at 2.49 to 2.89 Å (of which 2 F are now 3.04 to 3.13 Å away). Stiff modes rule the phonons' mean energy, so the Huang–Rhys factor is a lower bound. The hole is taken from its band's edge, though by this method it first traps itself in this crystal, by 1.39 eV, which would lower the zero-phonon line by as much. In our tests in GaN, this method's emission peaks were 0.15 to 0.9 eV too low.", "F₂ is taken as no richer than at 1000 K and 1 bar, and all else is at 0 K. With the Fermi level less than 2.54 eV above the valence-band top, or less than 0.10 eV below the conduction-band bottom, its energy is below zero, so it would form until it had pushed the Fermi level back."], "on_the_method": {"known_error": "Twenty donors' levels were 0.15 eV from measured ones on average, but the seven deeper than 0.1 eV were 0.4 off and the worst 1.4; formation energies were 0.5 eV off for Schottky and Frenkel pairs, nearly all in halides, and a like calculation of neutral oxygen vacancies was 0.8 eV off."}}, "run_times": {"this_property": ["Our DFT code, r²SCAN single point (26 atoms, 36 k-points): 19 s on 4 vCPUs (AMD EPYC).", "Our DFT code, r²SCAN single point (26 atoms, 108 k-points): 11 s on 16 vCPUs (AMD EPYC).", "Our DFT code, r²SCAN single point with band energies, 3 runs (26 atoms, 36 k-points): from 8 s (bands at 15 k-points) to 17 s (bands at 33 k-points) on 16 vCPUs (AMD EPYC), summing to 38 s.", "Our DFT code, HSE06 single point with band energies (26 atoms, 16 k-points, bands at 4 k-points): 89 s on 16 vCPUs (AMD EPYC).", "Our DFT code, r²SCAN single point with band energies (26 atoms, 60 k-points, bands at 4 k-points): 8 s on 16 vCPUs (AMD EPYC).", "Our DFT code, r²SCAN DFPT Γ-point phonons, permittivity and Born charges with their ground state (26 atoms, 36 k-points, further k-points of its own for the field's response): 61 s on 16 vCPUs (AMD EPYC).", "pydefect, finite-size charge corrections, 12 runs: 2 to 4 s each on 4 vCPUs, summing to 34 s.", "Its runs, timed or not, include those on the perfect crystal, and any on an element, but not those behind its hull of competing phases."]}}